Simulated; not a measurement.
{"material": "amorphous W₆₅Si₂₉Al₆", "nominal_atomic_percent": {"Al": 6.0, "Si": 29.0, "W": 65.0}, "how_its_cells_were_made": "The learned potential PET-MAD-S 1.6 cooled 6 melts of about 100 atoms (starting temperature 2900 to 3100 K) at 32 to 34 K/ps, with its pressure corrected to DFT's, to 45% of their starting temperature, and then to 300 K in a few ps. VASP, in r²SCAN at one k-point, without spin, then relaxed each glass's atoms and volume at 0 K. So fast a quench leaves more disorder than a real glass has, and the composition may really crystallise or unmix.", "cell": "Number 3 of 5. One cell's values scatter about the glass's.", "atoms_in_the_cell": {"Al": 6, "Si": 29, "W": 65}, "structure": {"method": "A learned potential's quench, relaxed in r²SCAN by VASP.", "cubic_cell_side_angstrom": 11.447, "positions_angstrom": {"Al": [[5.78, 7.35, 3.49], [9.05, 1.8, 5.31], [3.38, 4.29, 7.35], [4.3, 2.01, 2.09], [1.82, 8.78, 1.52], [4.24, 8.24, 5.55]], "Si": [[1.48, 3.6, 9.11], [4.7, 6.63, 7.62], [9.68, 6.78, 6.96], [0.09, 1.02, 5.13], [9.33, 8.08, 9.27], [7.15, 5.36, 4.37], [5.89, 5.32, 9.74], [6.63, 9.03, 10.11], [1.5, 7.98, 3.82], [9.89, 3.52, 8.12], [9.29, 2.87, 0.83], [2.85, 4.31, 2.08], [10.04, 1.07, 8.88], [5.24, 11.06, 2.14], [7.64, 1.46, 10.04], [0.41, 1.41, 1.05], [4.78, 3.51, 0.29], [2.59, 6.82, 0.09], [0.85, 5.05, 11.08], [2.45, 0.01, 4.63], [10.66, 8.94, 5.28], [3.98, 9.79, 0.2], [3.98, 3.27, 4.25], [3.58, 10.73, 9.25], [7.78, 9.06, 2.65], [7.36, 4.54, 0.77], [9.2, 10.78, 1.95], [10.02, 5.54, 3.24], [5.11, 1.96, 6.9]], "W": [[8.89, 8.96, 0.18], [3.65, 9.46, 3.35], [0.39, 2.0, 7.53], [1.27, 0.66, 10.24], [6.97, 10.97, 0.33], [10.23, 1.38, 2.92], [1.91, 4.78, 4.36], [11.32, 6.54, 5.05], [11.42, 10.34, 0.72], [9.65, 0.59, 11.32], [6.64, 7.17, 6.02], [2.3, 2.82, 0.16], [6.34, 9.69, 4.71], [0.48, 10.48, 3.44], [4.01, 10.95, 6.59], [8.13, 4.02, 9.87], [3.42, 6.75, 2.7], [2.55, 11.44, 1.65], [5.81, 9.17, 7.71], [8.48, 3.51, 3.09], [7.08, 0.12, 6.23], [8.68, 7.54, 4.47], [5.03, 6.07, 0.8], [6.8, 2.16, 0.75], [6.31, 4.48, 7.25], [8.24, 10.71, 8.98], [1.71, 2.01, 3.21], [10.42, 10.95, 6.86], [11.38, 7.59, 11.08], [2.35, 2.22, 5.95], [10.51, 8.31, 2.45], [8.5, 9.06, 6.91], [10.93, 2.96, 10.48], [1.8, 6.36, 9.0], [9.82, 5.42, 0.6], [0.1, 3.81, 1.91], [0.15, 8.17, 7.81], [5.81, 0.26, 8.78], [1.44, 10.93, 7.92], [1.66, 9.39, 5.81], [1.9, 9.16, 10.29], [7.53, 6.59, 8.35], [8.96, 10.54, 4.39], [7.28, 0.95, 3.23], [3.21, 1.8, 8.63], [3.47, 4.73, 10.12], [7.9, 6.57, 2.12], [5.55, 2.88, 9.36], [10.3, 5.72, 9.3], [4.5, 7.58, 10.0], [4.31, 0.81, 11.17], [7.62, 6.76, 10.91], [10.79, 10.07, 9.61], [0.79, 6.31, 2.04], [3.06, 8.56, 7.93], [8.88, 4.57, 5.99], [11.06, 3.48, 4.73], [0.44, 4.82, 7.04], [2.31, 6.59, 6.24], [5.9, 8.6, 1.07], [5.68, 4.35, 2.63], [6.58, 2.87, 5.05], [4.78, 0.87, 4.4], [7.79, 2.22, 7.66], [4.7, 5.48, 5.22]]}}, "density": {"method": "The volume that VASP's r²SCAN gave after the learned potential's quench.", "known_error": "Against 31 measured amorphous metals it was 3% high on average, and its root-mean-square error in a change was 9%.", "g_per_cm3": 14.3}, "resistivity": {"method": "Calculated by the Kubo–Greenwood formula, in r²SCAN without spin, by our plane-wave PAW DFT code, at 500 eV on a shifted 3×3×3 mesh. The formula's delta function is broadened to a half-width of 0.1 eV at 1/e of its height. The conductivity is averaged over the axes. The structure is VASP's relaxed one, with no thermal motion, so the temperature enters only by the Fermi function. Spin–orbit coupling, localisation beyond the cell, and a real sample's impurities, voids and surfaces are left out.", "known_error": "It narrowly missed our bar on 93 measured amorphous metals with under 40% of Mn, Fe and Co. It was about 10% low on average, and the root-mean-square error of the logarithm was 26% (32% among films), against 53% for one constant. By a split made afterwards, the 71 that are based on transition metals give 21% against 28%, with 83% of clearly different pairs in the right order, where our bar is 85%. All ten that measure over 300 µΩ cm came out at 0.4 to 0.7 of that. Only one of the 93 held nitrogen, and none was a boride or phosphide of an early transition metal.", "cautions": ["Some of these results are doubtful; see the notes after them."], "at_300_k_microohm_cm": 171.0, "at_other_broadenings_microohm_cm": {"0.05 eV": 171.0, "0.2 eV": 169.0, "0.4 eV": 163.0}, "notes_on_the_results": {"cautions": ["In this cell, Bragg reflections are stronger than in most of our glasses, and such partial order can lower the resistivity.", "Among the checked alloys that were calculated at 100 to 200 µΩ cm, one constant did as well as this method (22%), so a small difference from another such alloy may not be real."]}}, "density_of_states": {"method": "Our sums over the same levels, in r²SCAN without spin, by our plane-wave PAW DFT code, each broadened by exp(−x²/s²) with s = 0.15 eV, and counting both spins.", "known_error": "It wasn't checked against measurements. A measured Sommerfeld coefficient is larger than the bare one, by the electrons' coupling to vibrations and spins.", "at_the_fermi_level_per_ev_and_atom": 0.52}, "run_times": ["r²SCAN ground state and Kubo–Greenwood sums in our DFT code (100 atoms): 167 s on 16 vCPUs (AMD EPYC)."]}